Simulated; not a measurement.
{"material": "amorphous Al₀.₈Si₀.₂O₁.₆ on Si₃Ge", "family": "amorphous insulators on silicon, germanium and other cubic channels", "design": {"channel": "Si3Ge", "host": "Al", "guest": "Si", "share": 0.2, "nitrogen": 0}, "what": "one periodic stack of amorphous Al₀.₈Si₀.₂O₁.₆ and Si₃Ge(001), with two interfaces", "formula": "Al44Ge24O104Si75", "method": "A stack is periodic, with two abrupt interfaces on Si₃Ge(001), and has no native oxide, interlayer, hydrogen or fixed charge. The insulator has just enough extra anions to take the electrons of the faces' cut bonds. The channel is an unstrained, ordered cell of eight atoms, and not a random alloy. The insulator was melted and quenched between the faces by the learned potential PET-MAD, with every mass set to 25 u, under restraints that keep the channel whole, its back bonds free of anions, the anions apart and the film unpolarised. Then r²SCAN relaxed it for up to about eight steps at one k-point, with the channel's inner planes held, and lined up the two sides by the potentials at their atoms. The insulator's edges are medians over 6 cells of the glass alone, which PET-MAD quenched and r²SCAN relaxed. They are from PBE0 with 1/ε∞ of exact exchange, in one snapshot of PET-MAD's zero-point and 300 K vibrations. The channel's edges are HSE06's at r²SCAN's lattice, with the valence edge raised as spin–orbit coupling raises r²SCAN's. The code is our DFT code, but for the channel's lattice and spin–orbit shift and the glass's ε∞, which are VASP's.", "check_against_measurements": {"summary": "This method failed its check, against internal photoemission from one group on 12 channels and photoemission from seven groups on silicon. Between channels, a change in the insulator's conduction edge over the channel's valence edge was 0.68 eV off (root mean square), where 0.5 was allowed and predicting no change gives 0.70. A change of insulator was 0.69 eV off for electrons, against 0.64, and 0.87 for holes, against 0.92. Without silica, both were about twice as far off as predicting no change. Against internal photoemission, the conduction edges of insulators other than silica lay 0.5 eV too low on silicon, on average, and 0.5 eV too high on germanium. Barriers for holes were 0.7 eV too high on average, and Al₂O₃'s and HfO₂'s on silicon 0.9 to 2.3 eV too high. Nine of the alloy channels weren't compared, SiGe among them. The channel's gap, which the barrier for electrons subtracts, is unchecked, as are the density, the permittivity and the bonds.", "properties": {}}, "caveats": ["The potential feels no long-range field, and it sets where the ions near the interface end up, and so the interface's dipole. Melting eight pairs again in r²SCAN moved their mean barriers by up to 0.7 eV, and the standard errors leave that out.", "A stack has a gap if r²SCAN gives it over 0.3 eV at its one k-point. The others are averaged in, and the mean is unsound if they are the majority.", "By our own rule, a cell is partly crystallised if its cations' strongest Bragg peak is over half a perfect crystal's. Glassy ones have 0.15 to 0.4 of it, and some lie between.", "The hybrid's gaps of these glasses can miss those of real films by about 2 eV either way. Silica's is 9.9 eV against a measured 8.9 (Afanas'ev and Stesmans, 2000)."], "against_photoemission": "This very pair wasn't compared. In the check's Al₂O₃ on Si, the insulator's conduction edge over the channel's valence edge is 1.37 eV below the median of 4 series of measurements (whose values span 0.6 eV), and the barrier for holes is 1.87 eV above the median of 6 series of measurements (whose values span 1.0 eV). This design may miss by another amount.", "this_stack": {"electron_barrier_ev": null, "hole_barrier_ev": null, "r2scan_gap_at_one_k_point_ev": 0.369}, "mean_of_all_stacks": {"electron_barrier_ev": null, "hole_barrier_ev": null, "percent_with_a_gap": 100.0}, "partly_crystallised": false, "strongest_bragg_peak_of_the_cations": 0.25, "mean_atom_of_the_channel_faces": {"bonds_to_insulator_anions": 1.938, "bonds_to_insulator_cations": 0.0, "bonds_along_the_face": 0.0, "share_with_under_four_bonds": 0.125}, "largest_force_left_ev_angstrom": 0.096, "quench_ps": 13.8, "structure_from_learned_potential": {"lattice_angstrom": [[10.99, 0.0, 0.0], [0.0, 10.99, 0.0], [0.0, 0.0, 32.973]], "sites_fractional": [["Si", 0.9747, 0.9809, 0.4157], ["Si", 0.2844, 0.2702, 0.4231], ["Si", 0.035, 0.5312, 0.4094], ["Si", 0.2318, 0.7347, 0.419], ["Si", 0.5321, 0.0121, 0.4161], ["Si", 0.729, 0.2295, 0.4178], ["Si", 0.4826, 0.4834, 0.4181], ["Si", 0.7689, 0.7761, 0.4194], ["Ge", 0.1342, 0.365, 0.3782], ["Si", 0.3805, 0.1245, 0.3793], ["Ge", 0.1218, 0.8724, 0.3767], ["Si", 0.3767, 0.6283, 0.378], ["Ge", 0.6223, 0.3739, 0.3769], ["Si", 0.8762, 0.1298, 0.3765], ["Ge", 0.6297, 0.8701, 0.3737], ["Si", 0.874, 0.6317, 0.3774], ["Si", 0.9999, 0.2505, 0.3345], ["Ge", 0.2517, 0.0025, 0.3357], ["Si", 0.9997, 0.7495, 0.3332], ["Ge", 0.253, 0.504, 0.334], ["Si", 0.4986, 0.2477, 0.3341], ["Ge", 0.7535, 0.0035, 0.3327], ["Si", 0.4984, 0.7481, 0.334], ["Ge", 0.7514, 0.5006, 0.335], ["Si", 0.1236, 0.1264, 0.2916], ["Si", 0.3764, 0.3736, 0.2916], ["Si", 0.1236, 0.6264, 0.2916], ["Si", 0.3764, 0.8736, 0.2916], ["Si", 0.6236, 0.1264, 0.2916], ["Si", 0.8764, 0.3736, 0.2916], ["Si", 0.6236, 0.6264, 0.2916], ["Si", 0.8764, 0.8736, 0.2916], ["Si", 0.9986, 0.0014, 0.2509], ["Si", 0.2514, 0.2486, 0.2509], ["Si", 0.9986, 0.5014, 0.2509], ["Si", 0.2514, 0.7486, 0.2509], ["Si", 0.4986, 0.0014, 0.2509], ["Si", 0.7514, 0.2486, 0.2509], ["Si", 0.4986, 0.5014, 0.2509], ["Si", 0.7514, 0.7486, 0.2509], ["Ge", 0.1236, 0.3736, 0.2092], ["Si", 0.3764, 0.1264, 0.2092], ["Ge", 0.1236, 0.8736, 0.2092], ["Si", 0.3764, 0.6264, 0.2092], ["Ge", 0.6236, 0.3736, 0.2092], ["Si", 0.8764, 0.1264, 0.2092], ["Ge", 0.6236, 0.8736, 0.2092], ["Si", 0.8764, 0.6264, 0.2092], ["Si", 0.9986, 0.2486, 0.1666], ["Ge", 0.2514, 0.0014, 0.1666], ["Si", 0.9986, 0.7486, 0.1666], ["Ge", 0.2514, 0.5014, 0.1666], ["Si", 0.4986, 0.2486, 0.1666], ["Ge", 0.7514, 0.0014, 0.1666], ["Si", 0.4986, 0.7486, 0.1666], ["Ge", 0.7514, 0.5014, 0.1666], ["Si", 0.1236, 0.1264, 0.125], ["Si", 0.3764, 0.3736, 0.125], ["Si", 0.1236, 0.6264, 0.125], ["Si", 0.3764, 0.8736, 0.125], ["Si", 0.6236, 0.1264, 0.125], ["Si", 0.8764, 0.3736, 0.125], ["Si", 0.6236, 0.6264, 0.125], ["Si", 0.8764, 0.8736, 0.125], ["Si", 0.0025, 0.9976, 0.0835], ["Si", 0.25, 0.2532, 0.0836], ["Si", 0.9982, 0.5051, 0.0842], ["Si", 0.2523, 0.7485, 0.0832], ["Si", 0.4997, 0.0009, 0.0849], ["Si", 0.7473, 0.2516, 0.0872], ["Si", 0.4944, 0.506, 0.0825], ["Si", 0.7494, 0.7516, 0.0838], ["Ge", 0.1163, 0.3733, 0.0419], ["Si", 0.3777, 0.1294, 0.0445], ["Ge", 0.1334, 0.8773, 0.0403], ["Si", 0.3785, 0.6368, 0.0377], ["Ge", 0.6265, 0.3761, 0.0451], ["Si", 0.8719, 0.1294, 0.0478], ["Ge", 0.6041, 0.8587, 0.0419], ["Si", 0.8832, 0.6378, 0.0427], ["Si", 0.9695, 0.2634, 0.0042], ["Ge", 0.2699, 0.0042, 0.9958], ["Si", 0.0141, 0.7491, 0.9974], ["Ge", 0.2124, 0.5266, 0.9974], ["Si", 0.5186, 0.2373, 0.004], ["Ge", 0.7259, 0.0176, 0.0079], ["Si", 0.4453, 0.7757, 0.9822], ["Ge", 0.7745, 0.4856, 0.0045], ["Si", 0.2119, 0.5817, 0.7637], ["O", 0.9544, 0.775, 0.6661], ["Al", 0.8344, 0.9156, 0.8343], ["O", 0.1844, 0.2385, 0.8202], ["O", 0.1779, 0.4409, 0.7746], ["Si", 0.4675, 0.6448, 0.7952], ["O", 0.078, 0.115, 0.5289], ["O", 0.972, 0.4622, 0.7158], ["O", 0.713, 0.5368, 0.9606], ["Al", 0.8285, 0.3973, 0.7877], ["O", 0.5885, 0.6882, 0.773], ["Al", 0.7975, 0.3428, 0.5905], ["Al", 0.1364, 0.6388, 0.8529], ["O", 0.8028, 0.9867, 0.5965], ["Al", 0.3577, 0.0105, 0.6912], ["Al", 0.7426, 0.1669, 0.7899], ["O", 0.6339, 0.3195, 0.6794], ["Al", 0.4107, 0.2478, 0.9191], ["Si", 0.3352, 0.7823, 0.8605], ["O", 0.2025, 0.0443, 0.7027], ["Al", 0.0908, 0.0431, 0.7406], ["O", 0.4611, 0.3016, 0.965], ["Al", 0.3184, 0.6409, 0.573], ["O", 0.2709, 0.7146, 0.5311], ["Al", 0.5548, 0.4579, 0.5538], ["O", 0.7103, 0.6603, 0.8864], ["O", 0.7729, 0.0102, 0.9548], ["O", 0.7796, 0.2077, 0.623], ["O", 0.1367, 0.6844, 0.794], ["Al", 0.4982, 0.4641, 0.8715], ["O", 0.4333, 0.0758, 0.8164], ["O", 0.9899, 0.677, 0.6008], ["O", 0.3322, 0.1771, 0.7564], ["Al", 0.4779, 0.1173, 0.7662], ["O", 0.8454, 0.421, 0.8801], ["O", 0.1867, 0.5351, 0.5788], ["O", 0.839, 0.6965, 0.7348], ["O", 0.6065, 0.2054, 0.7609], ["O", 0.627, 0.1244, 0.4239], ["O", 0.7633, 0.0225, 0.8043], ["O", 0.3639, 0.1666, 0.6747], ["O", 0.1835, 0.2938, 0.5521], ["Si", 0.8744, 0.0785, 0.627], ["O", 0.3793, 0.3823, 0.4309], ["O", 0.1804, 0.9809, 0.7819], ["O", 0.0953, 0.2088, 0.7496], ["O", 0.3098, 0.3361, 0.6214], ["Al", 0.674, 0.5924, 0.4837], ["Si", 0.1043, 0.4763, 0.6955], ["O", 0.5491, 0.5391, 0.4563], ["O", 0.4115, 0.8789, 0.8855], ["O", 0.4943, 0.5623, 0.9144], ["Al", 0.6665, 0.2311, 0.5128], ["O", 0.401, 0.7633, 0.8176], ["O", 0.4826, 0.996, 0.7294], ["O", 0.0613, 0.3099, 0.8971], ["O", 0.7089, 0.6996, 0.6063], ["O", 0.6589, 0.4411, 0.5983], ["Al", 0.9969, 0.4298, 0.8648], ["O", 0.6184, 0.1376, 0.9831], ["O", 0.803, 0.5064, 0.4868], ["Al", 0.7573, 0.9723, 0.5464], ["Si", 0.5849, 0.9455, 0.6934], ["O", 0.5735, 0.7544, 0.9603], ["O", 0.5556, 0.3336, 0.5229], ["Al", 0.8405, 0.5515, 0.7118], ["O", 0.5153, 0.9501, 0.4591], ["Si", 0.3638, 0.2017, 0.6246], ["Al", 0.902, 0.9426, 0.9283], ["O", 0.414, 0.9169, 0.9915], ["Si", 0.2691, 0.8397, 0.5072], ["Al", 0.693, 0.3099, 0.7265], ["O", 0.0956, 0.6337, 0.982], ["O", 0.0278, 0.0357, 0.4579], ["O", 0.8109, 0.7665, 0.8174], ["O", 0.9816, 0.6116, 0.8638], ["O", 0.1295, 0.6256, 0.4307], ["O", 0.0859, 0.5411, 0.6511], ["Al", 0.6254, 0.2021, 0.6448], ["Si", 0.7431, 0.3184, 0.8745], ["O", 0.2473, 0.4805, 0.9434], ["O", 0.2504, 0.0446, 0.8585], ["O", 0.0013, 0.9203, 0.8286], ["O", 0.4533, 0.8839, 0.6692], ["Al", 0.0967, 0.7062, 0.6444], ["O", 0.0304, 0.1767, 0.9712], ["O", 0.2963, 0.6465, 0.8773], ["Al", 0.1254, 0.255, 0.5028], ["O", 0.2674, 0.1087, 0.6035], ["Si", 0.0259, 0.9925, 0.5054], ["Al", 0.634, 0.6356, 0.9301], ["Al", 0.2156, 0.3723, 0.8973], ["O", 0.1843, 0.813, 0.8582], ["O", 0.1668, 0.5989, 0.7174], ["O", 0.8212, 0.92, 0.8855], ["Al", 0.8242, 0.6357, 0.8531], ["O", 0.6092, 0.6028, 0.5342], ["Al", 0.6005, 0.7293, 0.5673], ["Al", 0.2414, 0.2179, 0.7122], ["O", 0.7593, 0.1942, 0.9002], ["O", 0.8882, 0.0164, 0.6719], ["O", 0.741, 0.4584, 0.7414], ["O", 0.0101, 0.3439, 0.4853], ["Al", 0.1149, 0.9594, 0.8651], ["O", 0.4023, 0.4971, 0.5648], ["O", 0.5039, 0.1959, 0.6107], ["O", 0.0033, 0.1293, 0.6097], ["Al", 0.8721, 0.8739, 0.7023], ["O", 0.0437, 0.0237, 0.9083], ["Al", 0.7459, 0.6763, 0.7782], ["Al", 0.8605, 0.3664, 0.4953], ["Al", 0.6607, 0.1086, 0.9286], ["Al", 0.5279, 0.9572, 0.5111], ["O", 0.2522, 0.2178, 0.9228], ["Al", 0.0963, 0.174, 0.9238], ["O", 0.6081, 0.3614, 0.8837], ["O", 0.3742, 0.365, 0.8835], ["O", 0.751, 0.2903, 0.8247], ["O", 0.6185, 0.0631, 0.6689], ["O", 0.8765, 0.3656, 0.9874], ["O", 0.9541, 0.83, 0.9619], ["O", 0.6437, 0.0758, 0.5227], ["Al", 0.8544, 0.6962, 0.6298], ["O", 0.7127, 0.7306, 0.461], ["O", 0.2554, 0.7282, 0.6349], ["O", 0.9315, 0.4186, 0.5928], ["O", 0.7984, 0.545, 0.8081], ["O", 0.982, 0.3676, 0.8094], ["O", 0.7941, 0.5723, 0.6609], ["Al", 0.3451, 0.597, 0.9257], ["O", 0.7955, 0.2894, 0.5397], ["O", 0.9925, 0.9112, 0.7422], ["O", 0.376, 0.9292, 0.5228], ["O", 0.825, 0.2546, 0.7543], ["O", 0.5018, 0.1145, 0.9047], ["Si", 0.1077, 0.315, 0.788], ["Al", 0.0759, 0.8496, 0.7871], ["O", 0.8718, 0.8802, 0.4282], ["Al", 0.4132, 0.028, 0.8682], ["O", 0.3321, 0.7221, 0.9562], ["O", 0.1555, 0.4783, 0.8605], ["O", 0.1886, 0.358, 0.695], ["O", 0.7579, 0.262, 0.466], ["O", 0.2324, 0.2256, 0.4655], ["Al", 0.4198, 0.7362, 0.6436], ["Al", 0.267, 0.1075, 0.8064], ["O", 0.1311, 0.8936, 0.513], ["O", 0.2813, 0.8048, 0.4585], ["O", 0.703, 0.8699, 0.7045], ["O", 0.4898, 0.535, 0.8258], ["Al", 0.1314, 0.1545, 0.58], ["O", 0.4528, 0.7294, 0.59], ["O", 0.3553, 0.6049, 0.7648], ["Al", 0.04, 0.5233, 0.5981], ["Al", 0.6479, 0.5613, 0.637], ["Al", 0.2758, 0.4026, 0.5762], ["O", 0.6333, 0.8625, 0.5407], ["O", 0.8912, 0.9584, 0.519], ["O", 0.5181, 0.6209, 0.6586]]}, "structure_after_r2scan": {"lattice_angstrom": [[10.99, 0.0, 0.0], [0.0, 10.99, 0.0], [0.0, 0.0, 32.973]], "sites_fractional": [["Si", 0.9762, 0.9769, 0.4141], ["Si", 0.2867, 0.2692, 0.4218], ["Si", 0.0414, 0.5355, 0.4056], ["Si", 0.2335, 0.7368, 0.4149], ["Si", 0.5306, 0.0114, 0.4151], ["Si", 0.7302, 0.2241, 0.4158], ["Si", 0.4838, 0.4813, 0.4165], ["Si", 0.7714, 0.7725, 0.4179], ["Ge", 0.1329, 0.3614, 0.3787], ["Si", 0.381, 0.1237, 0.3788], ["Ge", 0.1219, 0.8729, 0.3742], ["Si", 0.3795, 0.6273, 0.377], ["Ge", 0.6244, 0.3719, 0.3762], ["Si", 0.8787, 0.1274, 0.3759], ["Ge", 0.6283, 0.8677, 0.374], ["Si", 0.8756, 0.6307, 0.3757], ["Si", 0.0, 0.2501, 0.3339], ["Ge", 0.253, 0.0041, 0.3343], ["Si", 0.9996, 0.7496, 0.3318], ["Ge", 0.2523, 0.5036, 0.334], ["Si", 0.4991, 0.2468, 0.3336], ["Ge", 0.7527, 0.0018, 0.3326], ["Si", 0.4987, 0.7477, 0.333], ["Ge", 0.7515, 0.4999, 0.334], ["Si", 0.1236, 0.1264, 0.2916], ["Si", 0.3764, 0.3736, 0.2916], ["Si", 0.1236, 0.6264, 0.2916], ["Si", 0.3764, 0.8736, 0.2916], ["Si", 0.6236, 0.1264, 0.2916], ["Si", 0.8764, 0.3736, 0.2916], ["Si", 0.6236, 0.6264, 0.2916], ["Si", 0.8764, 0.8736, 0.2916], ["Si", 0.9986, 0.0014, 0.2509], ["Si", 0.2514, 0.2486, 0.2509], ["Si", 0.9986, 0.5014, 0.2509], ["Si", 0.2514, 0.7486, 0.2509], ["Si", 0.4986, 0.0014, 0.2509], ["Si", 0.7514, 0.2486, 0.2509], ["Si", 0.4986, 0.5014, 0.2509], ["Si", 0.7514, 0.7486, 0.2509], ["Ge", 0.1236, 0.3736, 0.2092], ["Si", 0.3764, 0.1264, 0.2092], ["Ge", 0.1236, 0.8736, 0.2092], ["Si", 0.3764, 0.6264, 0.2092], ["Ge", 0.6236, 0.3736, 0.2092], ["Si", 0.8764, 0.1264, 0.2092], ["Ge", 0.6236, 0.8736, 0.2092], ["Si", 0.8764, 0.6264, 0.2092], ["Si", 0.9986, 0.2486, 0.1666], ["Ge", 0.2514, 0.0014, 0.1666], ["Si", 0.9986, 0.7486, 0.1666], ["Ge", 0.2514, 0.5014, 0.1666], ["Si", 0.4986, 0.2486, 0.1666], ["Ge", 0.7514, 0.0014, 0.1666], ["Si", 0.4986, 0.7486, 0.1666], ["Ge", 0.7514, 0.5014, 0.1666], ["Si", 0.1236, 0.1264, 0.125], ["Si", 0.3764, 0.3736, 0.125], ["Si", 0.1236, 0.6264, 0.125], ["Si", 0.3764, 0.8736, 0.125], ["Si", 0.6236, 0.1264, 0.125], ["Si", 0.8764, 0.3736, 0.125], ["Si", 0.6236, 0.6264, 0.125], ["Si", 0.8764, 0.8736, 0.125], ["Si", 0.0021, 0.9977, 0.0837], ["Si", 0.2487, 0.254, 0.0838], ["Si", 0.9985, 0.5036, 0.0835], ["Si", 0.2529, 0.7464, 0.0831], ["Si", 0.4992, 0.0004, 0.0853], ["Si", 0.7471, 0.2501, 0.0866], ["Si", 0.4958, 0.503, 0.0824], ["Si", 0.7503, 0.7476, 0.0834], ["Ge", 0.1153, 0.3693, 0.0407], ["Si", 0.3817, 0.1339, 0.0458], ["Ge", 0.1273, 0.8713, 0.0408], ["Si", 0.376, 0.6289, 0.0376], ["Ge", 0.627, 0.3743, 0.0437], ["Si", 0.8715, 0.1269, 0.047], ["Ge", 0.6084, 0.8644, 0.0423], ["Si", 0.8792, 0.6323, 0.0411], ["Si", 0.969, 0.2583, 0.0034], ["Ge", 0.2836, 0.989, 0.0032], ["Si", 0.0109, 0.7425, 0.9973], ["Ge", 0.2097, 0.522, 0.9968], ["Si", 0.5188, 0.2358, 0.0031], ["Ge", 0.727, 0.0175, 0.0064], ["Si", 0.4457, 0.7588, 0.9836], ["Ge", 0.7747, 0.479, 0.0024], ["Si", 0.2069, 0.5656, 0.7615], ["O", 0.9478, 0.7594, 0.6642], ["Al", 0.8308, 0.9, 0.8326], ["O", 0.1757, 0.222, 0.8169], ["O", 0.1736, 0.4245, 0.7719], ["Si", 0.4611, 0.6302, 0.7929], ["O", 0.0846, 0.0998, 0.5272], ["O", 0.9692, 0.4444, 0.7097], ["O", 0.7083, 0.5173, 0.9576], ["Al", 0.8222, 0.3823, 0.7861], ["O", 0.5833, 0.6708, 0.7708], ["Al", 0.8033, 0.3302, 0.5883], ["Al", 0.1321, 0.6271, 0.8504], ["O", 0.8056, 0.9705, 0.5943], ["Al", 0.3553, 0.9934, 0.6872], ["Al", 0.7376, 0.1516, 0.7885], ["O", 0.6386, 0.3006, 0.6764], ["Al", 0.4034, 0.237, 0.9187], ["Si", 0.3295, 0.7727, 0.8571], ["O", 0.2013, 0.0314, 0.6991], ["Al", 0.0887, 0.0285, 0.7369], ["O", 0.4576, 0.2941, 0.9637], ["Al", 0.329, 0.6176, 0.5602], ["O", 0.2827, 0.694, 0.5189], ["Al", 0.5625, 0.4414, 0.5491], ["O", 0.7062, 0.6466, 0.8849], ["O", 0.7668, 0.0011, 0.9526], ["O", 0.7845, 0.1927, 0.62], ["O", 0.1337, 0.6701, 0.7916], ["Al", 0.4917, 0.4535, 0.8705], ["O", 0.4292, 0.0633, 0.8139], ["O", 0.9908, 0.6649, 0.599], ["O", 0.3289, 0.1635, 0.7538], ["Al", 0.4739, 0.1024, 0.7635], ["O", 0.8429, 0.4076, 0.8772], ["O", 0.1957, 0.5258, 0.5752], ["O", 0.8353, 0.6757, 0.7331], ["O", 0.6035, 0.1891, 0.7582], ["O", 0.6259, 0.1228, 0.4241], ["O", 0.7563, 0.0084, 0.8043], ["O", 0.3663, 0.1511, 0.672], ["O", 0.1849, 0.2805, 0.5513], ["Si", 0.8773, 0.0632, 0.6245], ["O", 0.3793, 0.3825, 0.4301], ["O", 0.178, 0.9675, 0.7785], ["O", 0.0906, 0.1944, 0.7458], ["O", 0.3214, 0.3246, 0.619], ["Al", 0.6787, 0.5859, 0.4817], ["Si", 0.1039, 0.4614, 0.6918], ["O", 0.5528, 0.5365, 0.4544], ["O", 0.4082, 0.8683, 0.8818], ["O", 0.4883, 0.5542, 0.9126], ["Al", 0.6748, 0.2165, 0.5095], ["O", 0.3941, 0.7499, 0.8143], ["O", 0.4802, 0.9827, 0.726], ["O", 0.0579, 0.3013, 0.8954], ["O", 0.7055, 0.6858, 0.6037], ["O", 0.662, 0.4265, 0.5948], ["Al", 0.9945, 0.4185, 0.862], ["O", 0.6165, 0.1337, 0.9817], ["O", 0.8053, 0.4966, 0.4854], ["Al", 0.7592, 0.9575, 0.5443], ["Si", 0.5836, 0.93, 0.6905], ["O", 0.5744, 0.7368, 0.9619], ["O", 0.563, 0.3185, 0.518], ["Al", 0.8373, 0.5335, 0.7089], ["O", 0.5135, 0.9484, 0.4581], ["Si", 0.3696, 0.1877, 0.6223], ["Al", 0.8982, 0.9328, 0.9272], ["O", 0.4231, 0.9049, 0.9932], ["Si", 0.2721, 0.8302, 0.5026], ["Al", 0.693, 0.2909, 0.7242], ["O", 0.0961, 0.631, 0.9809], ["O", 0.0336, 0.024, 0.4568], ["O", 0.8049, 0.7518, 0.8151], ["O", 0.977, 0.5988, 0.8605], ["O", 0.1332, 0.6278, 0.4287], ["O", 0.0924, 0.5293, 0.6476], ["Al", 0.6301, 0.184, 0.6418], ["Si", 0.7383, 0.3074, 0.8723], ["O", 0.2428, 0.4764, 0.9421], ["O", 0.2454, 0.0336, 0.856], ["O", 0.9966, 0.9104, 0.8253], ["O", 0.4545, 0.8692, 0.6656], ["Al", 0.0934, 0.6975, 0.6442], ["O", 0.026, 0.1693, 0.9699], ["O", 0.29, 0.6395, 0.8758], ["Al", 0.1292, 0.2416, 0.5015], ["O", 0.2714, 0.0964, 0.6013], ["Si", 0.0299, 0.978, 0.504], ["Al", 0.6305, 0.622, 0.9289], ["Al", 0.211, 0.3653, 0.8971], ["O", 0.1785, 0.8037, 0.8543], ["O", 0.1606, 0.583, 0.7155], ["O", 0.8242, 0.9002, 0.8839], ["Al", 0.8186, 0.6217, 0.8512], ["O", 0.61, 0.5914, 0.5319], ["Al", 0.5963, 0.7167, 0.5653], ["Al", 0.2412, 0.2031, 0.7091], ["O", 0.7529, 0.183, 0.8981], ["O", 0.8893, 0.0028, 0.6696], ["O", 0.7395, 0.4397, 0.739], ["O", 0.0148, 0.3321, 0.485], ["Al", 0.1084, 0.95, 0.8627], ["O", 0.4067, 0.4747, 0.557], ["O", 0.5088, 0.178, 0.6076], ["O", 0.0072, 0.1117, 0.6076], ["Al", 0.87, 0.8606, 0.6999], ["O", 0.0388, 0.0152, 0.9063], ["Al", 0.7411, 0.66, 0.7761], ["Al", 0.8655, 0.3574, 0.4939], ["Al", 0.6543, 0.1015, 0.9275], ["Al", 0.5284, 0.9483, 0.5099], ["O", 0.2461, 0.2076, 0.923], ["Al", 0.0899, 0.1658, 0.9223], ["O", 0.6045, 0.3533, 0.8814], ["O", 0.3688, 0.3534, 0.8828], ["O", 0.7446, 0.2763, 0.8227], ["O", 0.6214, 0.045, 0.6654], ["O", 0.879, 0.3615, 0.9855], ["O", 0.953, 0.8253, 0.9618], ["O", 0.6494, 0.0626, 0.5208], ["Al", 0.8522, 0.6803, 0.627], ["O", 0.7189, 0.725, 0.46], ["O", 0.2468, 0.7359, 0.642], ["O", 0.937, 0.4084, 0.5903], ["O", 0.7907, 0.5297, 0.8065], ["O", 0.9773, 0.3551, 0.8064], ["O", 0.7898, 0.5574, 0.6581], ["Al", 0.3404, 0.5938, 0.9243], ["O", 0.8006, 0.2771, 0.5376], ["O", 0.9913, 0.8959, 0.7393], ["O", 0.3763, 0.9169, 0.5216], ["O", 0.8226, 0.2369, 0.7531], ["O", 0.4955, 0.105, 0.9032], ["Si", 0.1012, 0.2994, 0.7845], ["Al", 0.0744, 0.8374, 0.7848], ["O", 0.871, 0.8794, 0.4267], ["Al", 0.4079, 0.0182, 0.8659], ["O", 0.3331, 0.7199, 0.9544], ["O", 0.1533, 0.4673, 0.8583], ["O", 0.1886, 0.3428, 0.6912], ["O", 0.7665, 0.2535, 0.4636], ["O", 0.238, 0.2192, 0.4643], ["Al", 0.4087, 0.7215, 0.6405], ["Al", 0.2626, 0.0942, 0.8035], ["O", 0.1326, 0.8759, 0.5121], ["O", 0.2809, 0.8161, 0.4529], ["O", 0.7022, 0.8555, 0.703], ["O", 0.4804, 0.5225, 0.8245], ["Al", 0.135, 0.1398, 0.5782], ["O", 0.442, 0.7117, 0.5857], ["O", 0.3506, 0.5881, 0.7621], ["Al", 0.0465, 0.5141, 0.595], ["Al", 0.6446, 0.547, 0.6337], ["Al", 0.281, 0.3878, 0.574], ["O", 0.6311, 0.8509, 0.5395], ["O", 0.8947, 0.9448, 0.5174], ["O", 0.5112, 0.6056, 0.6529]]}, "definitions": "The barrier for holes is the channel's valence edge less the insulator's, and that for electrons is the insulator's conduction edge less the channel's. By our own rule, the glass's valence edge passes over one filled level for every 20 anions, which in oxides usually puts it 0.2 to 0.7 eV under the highest, and with nitrogen can put it further. Its conduction edge passes over up to as many empty levels that are spread over fewer than ten atoms.", "notes_on_the_results": {"why_null": "On silicon, melts by this potential put the conduction edges of Al₂O₃, AlN and ZrO₂ 0.9 to 1.7 eV below those from internal photoemission. Si₃Ge wasn't compared, but its faces are mostly silicon, so its barriers are left null too where the cations are mostly Al or mostly Zr."}, "run_times": ["r²SCAN and HSE06 on the channel's crystal in our DFT code (8 atoms): 120 s on 16 vCPUs (Intel Xeon).", "melt, quench and vibrations of the glass with PET-MAD, 6 runs (117 atoms): 1,820 to 1,961 s each on 4 vCPUs (AMD EPYC).", "r²SCAN relaxation of the glass in our DFT code, 6 runs (117 atoms): 81 to 266 s each on 16 vCPUs (AMD EPYC).", "levels of the glass in our DFT code, once with HSE06 and twice with dielectric-dependent PBE0, 6 runs (117 atoms): 115 to 319 s each on 16 vCPUs (AMD EPYC).", "melt and quench of the insulator on the channel with PET-MAD, 10 runs (247 atoms): 1,087 to 2,044 s each on 16 vCPUs (AMD EPYC, Intel Xeon).", "r²SCAN relaxation of the stack in our DFT code, 10 runs (247 atoms): 104 to 274 s each on 16 vCPUs (AMD EPYC, Intel Xeon)."]}